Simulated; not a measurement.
{"formula": "AgInHfS4", "space_group": "Imma", "property": "Seebeck coefficient against doping and temperature", "of": {"carriers": "electrons"}, "method": {"name": "Boltzmann equation at a constant relaxation time, on r²SCAN's bands with spin–orbit coupling", "program": "The DFT code and BoltzTraP2 26.3.1", "known_error": "In our tests on 18 doped crystals with gaps under 1 eV in r²SCAN, it missed 76 measured coefficients by 24 μV/K in the median, and nine in ten by under 100."}, "notes": ["BoltzTraP2 interpolated the bands from 230 k-points that symmetry leaves distinct, and misses further points near the edges by about 2 meV.", "Each mass is that of one parabolic band with as many electrons and the same conductivity or Seebeck coefficient. Those are of the electrons alone, and count the undoped crystal's own among them.", "The values without an axis are for grains of all orientations side by side.", "While one sign of carrier conducts, the coefficient depends on how the relaxation time changes with energy, and not on its length. The second set of values has scattering in proportion to the density of states, which in doped crystals missed measurements by more, nearly always falling short, and sometimes had the wrong sign.", "Doping only moves the Fermi level in the static crystal's bands, which is crude at 10²¹ per cm³. Phonon drag and polarons are left out, and whether the crystal can be so doped or so heated isn't calculated.", "The remaining notes are on the crystal's structure and ground state.", "r²SCAN puts Cu's and Ag's filled d levels too high, so such a compound's gap is typically 0.6 to 1.1 eV too narrow, and can close."], "caution": "Some of these results are doubtful; see the notes after them.", "structure": {"cell": {"a": 7.488, "b": 7.605, "c": 11.055}, "sites": [["Ag", "4e", 0, 0.25, 0.6219], ["In", "4a", 0, 0, 0], ["Hf", "4c", 0.25, 0.25, 0.25], ["S", "8h", 0, 0.0212, 0.2471], ["S", "8i", 0.2347, 0.25, 0.0169]], "relaxed_in": "r²SCAN", "starting_structure": "a calculated one from the Alexandria database"}, "values": {"net_doping_per_cm3": [1e+18, 1e+19, 1e+20, 1e+21], "seebeck_coefficient_microvolt_per_K": {"300 K": [-370, -184, -60, -43], "600 K": [-470, -277, -120, -75], "900 K": [-510, -350, -181, -100]}, "seebeck_coefficient_with_scattering_by_density_of_states_microvolt_per_K": {"300 K": [-311, -132, -19, -4], "600 K": [-402, -209, -50, 2], "900 K": [-452, -263, -87, 1]}, "seebeck_coefficient_by_axis_microvolt_per_K": {"a": {"300 K": [-364, -179, -59, -56], "600 K": [-467, -275, -126, -96], "900 K": [-492, -360, -200, -124]}, "b": {"300 K": [-371, -185, -56, -34], "600 K": [-466, -272, -108, -58], "900 K": [-505, -334, -160, -81]}, "c": {"300 K": [-374, -188, -64, -39], "600 K": [-477, -284, -127, -68], "900 K": [-529, -358, -188, -92]}}, "conductivity_over_relaxation_time_1e18_per_ohm_m_s": {"300 K": [0.068, 0.65, 5.1, 28], "600 K": [0.058, 0.56, 4.7, 27], "900 K": [0.052, 0.47, 4.1, 26]}, "conductivity_over_relaxation_time_by_axis_1e18_per_ohm_m_s": {"a": {"300 K": [0.056, 0.53, 3.8, 28], "600 K": [0.045, 0.44, 3.6, 28], "900 K": [0.042, 0.38, 3.3, 28]}, "b": {"300 K": [0.081, 0.78, 6.1, 21], "600 K": [0.069, 0.67, 5.4, 21], "900 K": [0.059, 0.54, 4.5, 21]}, "c": {"300 K": [0.067, 0.65, 5.5, 35], "600 K": [0.059, 0.58, 5.1, 33], "900 K": [0.055, 0.51, 4.6, 30]}}, "undoped_seebeck_coefficient_microvolt_per_K": {"600 K": -325, "900 K": -225}, "undoped_seebeck_coefficient_with_scattering_by_density_of_states_microvolt_per_K": {"600 K": -792, "900 K": -537}, "undoped_seebeck_coefficient_by_axis_microvolt_per_K": {"a": {"600 K": 24, "900 K": 4}, "b": {"600 K": -529, "900 K": -326}, "c": {"600 K": -481, "900 K": -359}}, "undoped_conductivity_over_relaxation_time_1e18_per_ohm_m_s": {"600 K": 0.00032, "900 K": 0.016}, "undoped_conductivity_over_relaxation_time_by_axis_1e18_per_ohm_m_s": {"a": {"600 K": 0.00033, "900 K": 0.016}, "b": {"600 K": 0.00034, "900 K": 0.016}, "c": {"600 K": 0.0003, "900 K": 0.015}}, "undoped_carriers_of_each_sign_per_cm3": {"600 K": 3900000000000000.0, "900 K": 2.4e+17}, "fermi_level_above_the_conduction_band_bottom_eV": {"300 K": [-0.05, 0.03, 0.17, 0.46], "600 K": [-0.15, -0.03, 0.15, 0.45], "900 K": [-0.29, -0.11, 0.1, 0.42]}, "conductivity_mass_in_electron_masses": {"300 K": [0.42, 0.43, 0.55, 1.0], "600 K": [0.49, 0.5, 0.6, 1.0], "900 K": [0.58, 0.59, 0.68, 1.1]}, "seebeck_mass_in_electron_masses": {"300 K": [0.38, 0.39, 0.44, 1.5], "600 K": [0.42, 0.42, 0.48, 1.3], "900 K": [0.5, 0.5, 0.58, 1.2]}, "highest_power_factor_over_relaxation_time_1e10_W_per_m_K2_s": {"300 K": 5.3, "600 K": 15, "900 K": 27}, "doping_at_that_power_factor_per_cm3": {"300 K": 1e+21, "600 K": 1e+21, "900 K": 1e+21}, "seebeck_coefficient_at_that_power_factor_microvolt_per_K": {"300 K": -43, "600 K": -75, "900 K": -100}, "with_a_coefficient_of_at_least_100_microvolt_per_K": {"highest_power_factor_over_relaxation_time_1e10_W_per_m_K2_s": {"300 K": 2.4, "600 K": 6.8}, "doping_at_that_power_factor_per_cm3": {"300 K": 2e+19, "600 K": 2e+20}, "seebeck_coefficient_at_that_power_factor_microvolt_per_K": {"300 K": -132, "600 K": -100}}, "gap_of_these_bands_eV": 0.99}, "ground_state": {"method": "r²SCAN", "program": "dft", "energy_above_hull_meV_per_atom": 17, "magnetic_order": "none"}, "notes_on_the_results": {"notes": ["The undoped crystal's own electrons and holes change the coefficient by 10 μV/K or more up to 10¹⁸ per cm³ at 900 K, and the second set's often at heavier doping and lower temperature too. Those values hang on the gap, and on giving electrons and holes the same relaxation time. r²SCAN usually makes a gap too narrow. HSE06 gives these bands a gap of 1.55 eV.", "The bands have a gap of 0.99 eV, against a gap of 1.00 eV without spin–orbit coupling.", "Within 0.3 eV of their bottom, the conduction bands have minima at Γ (one valley).", "The undoped values hang on the gap, and the coefficient above all on the assumption that electrons and holes have the same relaxation time. At 600 K they hold only for a perfect crystal, since a real one's defects can outnumber so few carriers. At 600 K the coefficient can be tens of μV/K off, since the sums count no state over 18 kT from the Fermi level. At 300 K the gap is too wide for the sums to give them.", "The highest power factor is sought among the dopings of 10¹⁷ to 10²¹ per cm³ that give the coefficient the carriers' own sign, and leave the Fermi level within 0.5 eV of the gap. At 300, 600 and 900 K it is still rising at one of those limits. At 300 and 600 K its coefficient is under 100 μV/K in size, so the carriers' own conduction of heat would leave a poor thermoelectric."]}, "run_times": {"this_property": ["r²SCAN+SOC single point with band energies, 3 runs (14 atoms, 72 k-points): from 20 s (bands at 27 k-points) to 79 s (bands at 126 k-points) on 16 vCPUs (Intel Xeon), summing to 2.7 min.", "BoltzTraP2, band interpolation and Boltzmann transport (14 atoms, 10 bands, 230 irreducible k-points): 3 s on 4 vCPUs (AMD EPYC).", "BoltzTraP2, band interpolation and search for valleys (14 atoms, 10 bands, 230 irreducible k-points): 2 s on 4 vCPUs (AMD EPYC).", "Together these used 44 vCPU-minutes."]}}